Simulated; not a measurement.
{"formula": "Li4CoCl6", "space_group": "Cc", "property": "electric field gradients and quadrupole couplings", "method": {"name": "r²SCAN+U (U = 2.3 eV on Co)", "program": "dft", "known_error": "In our tests on 74 crystals, none a known magnet or with a U, 83 quadrupole couplings lay typically 10% from the measured ones, but small ones can be far off, and in four salts with nearly degenerate d orbitals Fe's Mössbauer splittings were mostly 1.6 to 3 times too large."}, "notes": ["The gradients are for atoms at rest. Vzz is the tensor's principal value of largest size. A coupling is the size of eQVzz/h, for the isotope's tabulated quadrupole moment Q (Stone, IAEA, INDC(NDS)-0833, 2021). A site's number counts its element's sites in the structure's order.", "The gradients are those of the magnetic state, whose order, uneven filling of the orbitals or slight distortion can give a site a gradient or an asymmetry that the structure's symmetry forbids. Where it makes a site's atoms differ, the largest is given. An NQR line leaves out the hyperfine field of that order, which would split it.", "The remaining notes are on the crystal's structure and ground state.", "In our tests on five chlorides and bromides, the gap in r²SCAN with a U was up to 1.5 eV too narrow.", "r²SCAN+U can choose the wrong magnetic order, or give one to a crystal that really has none."], "caution": "Some of these results are doubtful; see the notes after them.", "structure": {"cell": {"a": 11.621, "b": 7.039, "c": 12.3, "beta": 105.71}, "sites": [["Li", "4a", 0, 0.0488, 0], ["Li", "4a", 0.1429, 0.3811, 0.5241], ["Li", "4a", 0.1612, 0.1624, 0.8181], ["Li", "4a", 0.324, 0.2437, 0.1612], ["Co", "4a", 0.397, 0.2776, 0.7437], ["Cl", "4a", 0.0221, 0.2108, 0.6332], ["Cl", "4a", 0.0779, 0.1535, 0.3636], ["Cl", "4a", 0.1544, 0.281, 0.0009], ["Cl", "4a", 0.2759, 0.4938, 0.2809], ["Cl", "4a", 0.3381, -0.0027, 0.8008], ["Cl", "4a", 0.3524, 0.2635, 0.5536]], "relaxed_in": "r²SCAN+U (U = 2.3 eV on Co)", "starting_structure": "a calculated one from the Alexandria database"}, "values": {"sites": {"Li1": {"Vzz_1e21_V_per_m2": 0.112, "asymmetry": 0.04, "isotope": "7Li", "quadrupole_coupling_size_MHz": 0.108, "highest_NQR_line_MHz": 0.054}, "Li2": {"Vzz_1e21_V_per_m2": 0.084, "asymmetry": 0.74, "isotope": "7Li", "quadrupole_coupling_size_MHz": 0.081, "highest_NQR_line_MHz": 0.044}, "Li3": {"Vzz_1e21_V_per_m2": 0.078, "asymmetry": 0.84, "isotope": "7Li", "quadrupole_coupling_size_MHz": 0.075, "highest_NQR_line_MHz": 0.042}, "Li4": {"Vzz_1e21_V_per_m2": 0.064, "asymmetry": 0.58, "isotope": "7Li", "quadrupole_coupling_size_MHz": 0.062, "highest_NQR_line_MHz": 0.033}, "Co": {"Vzz_1e21_V_per_m2": 2.92, "asymmetry": 0.63, "isotope": "59Co", "quadrupole_coupling_size_MHz": 29.6, "highest_NQR_line_MHz": 6.09}, "Cl1": {"Vzz_1e21_V_per_m2": -2.02, "asymmetry": 0.9, "Vzz_axis": "at 44° to its shortest bond (to Li)", "isotope": "35Cl", "quadrupole_coupling_size_MHz": 3.99, "highest_NQR_line_MHz": 2.25}, "Cl2": {"Vzz_1e21_V_per_m2": 6.72, "asymmetry": 0.38, "Vzz_axis": "towards a neighbouring Co", "isotope": "35Cl", "quadrupole_coupling_size_MHz": 13.3, "highest_NQR_line_MHz": 6.8}, "Cl3": {"Vzz_1e21_V_per_m2": -1.85, "asymmetry": 0.85, "Vzz_axis": "at 77° to its shortest bond (to Li)", "isotope": "35Cl", "quadrupole_coupling_size_MHz": 3.66, "highest_NQR_line_MHz": 2.04}, "Cl4": {"Vzz_1e21_V_per_m2": 6.56, "asymmetry": 0.55, "Vzz_axis": "towards a neighbouring Co", "isotope": "35Cl", "quadrupole_coupling_size_MHz": 13.0, "highest_NQR_line_MHz": 6.79}, "Cl5": {"Vzz_1e21_V_per_m2": 6.69, "asymmetry": 0.51, "Vzz_axis": "towards a neighbouring Co", "isotope": "35Cl", "quadrupole_coupling_size_MHz": 13.2, "highest_NQR_line_MHz": 6.89}, "Cl6": {"Vzz_1e21_V_per_m2": 7.1, "asymmetry": 0.73, "Vzz_axis": "towards a neighbouring Co", "isotope": "35Cl", "quadrupole_coupling_size_MHz": 14.0, "highest_NQR_line_MHz": 7.61}}}, "ground_state": {"method": "r²SCAN+U", "program": "dft", "energy_above_hull_meV_per_atom": 56, "magnetic_order": "antiferromagnetic"}, "notes_on_the_results": {"notes": ["By Löwdin's projections, Cl2's p orbital along the axis of Vzz holds 1.82 electrons, and the two across it 1.93 each on average; Cl5's p orbital along the axis of Vzz holds 1.81 electrons, and the two across it 1.93 each on average; Cl6's p orbital along the axis of Vzz holds 1.80 electrons, and the two across it 1.93 each on average. These counts move charge from anions to cations, so they compare only between sites with like neighbours, and to about 0.03 electron. In our tests an imbalance of under 0.2 electron followed the gradient poorly.", "Where the asymmetry is near 1, Vzz's sign and axis say little.", "The remaining notes are on the crystal's structure and ground state.", "The crystal's relaxation moved far from the starting structure.", "The electrons with a U may settle in several states, and this is the lowest that a search found in this cell."]}, "run_times": {"this_property": ["r²SCAN+U single point with electric field gradients (22 atoms, 96 k-points, spin-polarised): 2.8 min on 16 vCPUs (Intel Xeon).", "r²SCAN+U single point (22 atoms, 96 k-points, spin-polarised): 2.5 min on 16 vCPUs (Intel Xeon).", "Together these used 85 vCPU-minutes."]}}